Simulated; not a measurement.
{"formula": "FePd2Pt", "space_group": "P4/mmm", "property": "magnetic ground state among collinear orders", "method": {"name": "r²SCAN", "program": "dft", "known_error": "On metals of V to Ni other than oxides and halides in our tests, it told rightly whether a magnet has a net moment or is an antiferromagnet in 82 of 96, made strong magnets' net moments 14% too large on average, and gave moments to 13 of 22 that have no magnetic order. Its competing phases and elements may have used one too. Put on one zero, their energies agreed within 0.13 meV per atom in nine of ten, but about one magnetic run in fifty ended in another state."}, "notes": ["The moments are spins alone, and a site's is that within a sphere whose radius is about 0.4 of its atom's shortest bond.", "The values with spin–orbit coupling rest on a further run, with no atom moved and the spins started along c. All the others leave it out.", "Moments that are too large can reverse the polarisation's sign, as they do in iron.", "r²SCAN puts the magnetic metals Cr, Fe and Co too low in energy beside many of their compounds, so one that has been made can seem unstable, most of all where that element is among its competing phases.", "In our tests r²SCAN made most magnetic metals' net moments too large, a few by over half. A weak moment can be several times too large, and even a large one may not be real."], "caution": "Some of these results are doubtful; see the notes after them.", "structure": {"cell": {"a": 3.849, "c": 3.91}, "sites": [["Fe", "1a", 0, 0, 0], ["Pd", "2e", 0, 0.5, 0.5], ["Pt", "1c", 0.5, 0.5, 0]], "relaxed_in": "r²SCAN", "starting_structure": "a calculated one from the Alexandria database"}, "values": {"magnetic_order": "ferromagnetic", "kind_of_order_is_decided_in_this_method": true, "net_moment_μB_per_formula_unit": 4.59, "magnetisation_T": 0.92, "site_moments_μB": {"Fe": 3.56, "Pd": 0.38, "Pt": 0.44}, "spin_polarisation_at_fermi_level_percent": -41, "with_spin_orbit": {"sizes_of_spin_moments_μB": {"Fe": 3.55, "Pd": 0.36, "Pt": 0.42}, "net_spin_moment_μB_per_formula_unit": 4.53}, "without_it_on_the_same_k_points": {"sizes_of_spin_moments_μB": {"Fe": 3.56, "Pd": 0.38, "Pt": 0.44}, "net_spin_moment_μB_per_formula_unit": 4.59}, "list_of_orders": [{"order": "parallel spins", "energy_meV_per_magnetic_atom": 0}, {"order": "spins opposed in half of the Fe–Fe pairs at 3.85 Å and none at 3.92 Å", "energy_meV_per_magnetic_atom": 27}, {"order": "spins opposed in half of the Fe–Fe pairs at 3.85 Å and all at 3.92 Å", "energy_meV_per_magnetic_atom": 49}, {"order": "spins opposed in 1/4 of the Fe–Fe pairs at 3.85 Å and none at 3.92 Å", "energy_meV_per_magnetic_atom": 63}, {"order": "spins opposed in all of the Fe–Fe pairs at 3.85 Å and none at 3.92 Å", "energy_meV_per_magnetic_atom": 87}]}, "ground_state": {"method": "r²SCAN", "program": "dft", "energy_above_hull_meV_per_atom": 3}, "notes_on_the_results": {"notes": ["By their coarse meshes of k-points, the list's energies can be several meV off.", "The polarisation is averaged over about 0.1 eV, and is negative since it favours the minority spin.", "This is the lowest state found from nine collinear starts. The list's distances and energies, per Fe, are from rougher runs with fewer k-points, on the structure relaxed from parallel spins. With the two compared states relaxed and with the full k-points, the best other state lies 28 meV per Fe higher. The list leaves out further states, from +87 up."]}}